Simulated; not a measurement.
{"formula": "MgFe2O4", "space_group": "Imma", "property": "refractive index and optical absorption", "method": {"name": "r²SCAN+U by independent particles, moved to HSE06's gap, without excitons, local fields, phonons or spin–orbit coupling", "program": "dft", "known_error": "We have no test on magnets, and in our tests on 54 other crystals with direct gaps over 1.2 eV, it missed the refractive index measured below the gap by 3% on average."}, "notes": ["In a magnet one shift for all transitions is crude, and those within an ion's own shell, which colour many such crystals, are missing.", "The onsets share the error of HSE06's gap. In our tests on 44 magnetic insulators of 3d metals, HSE06 missed the measured gap, mostly an edge of absorption, by 0.7 eV on average, and was usually too wide.", "The remaining notes are on the crystal's structure and ground state.", "In our tests on oxides, the gap in r²SCAN with a U missed measured ones by 0.5 eV on average, and was about as often too wide as too narrow.", "r²SCAN+U can choose the wrong magnetic order, or give one to a crystal that really has none."], "values": {"refractive_index_at_long_wavelengths": 2.11, "electronic_permittivity": 4.44, "refractive_index_at_589_nm": 2.2, "refractive_index_at_589_nm_by_polarisation": {"along a": 2.19, "along b": 2.18, "along c": 2.24}, "birefringence_at_long_wavelengths": 0.048, "birefringence_at_589_nm": 0.056, "abbe_number": 15, "onset_of_direct_absorption_at_1_per_μm_eV": 3.3, "onset_above_band_gap_eV": 0.58, "onset_of_direct_absorption_at_10_per_μm_eV": 3.88, "direct_absorption_at_589_nm_per_μm": 0, "efficiency_of_an_ideal_solar_cell_0.5_μm_thick_by_direct_absorption_percent": 1.9}, "measured": ["Measured on MgFe2O4 (spinel, Fd-3m): refractive index 2.35 (at 589 nm).", "Measured on MgFe2O4 (spinel, Fd-3m): refractive index 2.38 (at 589 nm).", "Measured on MgFe2O4 (magnesioferrite, Fd-3m): refractive index 2.39 (at 589 nm).", "Measured on MgFe2O4 (spinel, Fd-3m): refractive index 2.34 (at 589 nm).", "Measured on MgFe2O4 (magnesioferrite, Fd-3m): refractive index 2.38 (approximate, artificial)."], "structure": {"cell": {"a": 5.928, "b": 5.93, "c": 8.367}, "sites": [["Mg", "4a", 0, 0, 0], ["Fe", "4c", 0.25, 0.25, 0.25], ["Fe", "4e", 0, 0.25, 0.6194], ["O", "8h", 0, 0.0133, 0.2483], ["O", "8i", 0.2406, 0.25, 0.0117]], "relaxed_in": "r²SCAN+U (U = 2.5 eV on Fe)", "starting_structure": "a calculated one from the Materials Project"}, "ground_state": {"method": "r²SCAN+U", "program": "dft", "energy_above_hull_meV_per_atom": 0, "magnetic_order": "ferrimagnetic"}, "notes_on_the_results": {"notes": ["Every transition is moved up by 0.88 eV, which makes the least direct gap 3.15 eV, as in HSE06. The band gap in HSE06 is 2.72 eV, and without a phonon or the flip of a spin nothing is absorbed between the two.", "The transition across r²SCAN+U's least direct gap, at Γ, is weak: its Kane energy 2|p|²/m is 0.09 eV, as a mean over polarisations (0.28 along a, 0.00 along b and 0.00 along c). The first transition at that point whose mean Kane energy is 1 eV or more lies 2.14 eV higher.", "Some polarisation reaches 1 per μm at 3.26 eV, and at 3.61 eV all of them do, a spread of 0.35 eV. By axis, it is first reached at 3.30 eV along a, 3.26 eV along b and 3.61 eV along c.", "Up to 10 eV, the mean ε₂, smoothed by 0.1 eV, has peaks of 4.5 at 4.4 eV and 5.3 at 6.2 eV.", "Sunlight (AM1.5G) offers 3.8 mA/cm² above the band gap of 2.72 eV, of which a film 500 nm thick on a mirror, with no reflection at its front, absorbs 0.8 by direct transitions. With only the radiative loss of a perfect absorber with that gap, a film's efficiency would be 1.9%."]}, "run_times": {"this_property": ["HSE06 single point with band energies (14 atoms, 48 k-points, bands at 1 k-point, spin-polarised): 23 s on 16 vCPUs (AMD EPYC).", "r²SCAN+U single point with independent-particle optics (14 atoms, 300 k-points, 150-point k-mesh for the optics, 122 bands, k·p interpolation between the k-points, spin-polarised): 42 s on 16 vCPUs (AMD EPYC).", "r²SCAN+U single point with independent-particle optics (14 atoms, 300 k-points, 1 k-point for the optics, 40 empty bands, spin-polarised): 29 s on 16 vCPUs (AMD EPYC).", "Together these used 25 vCPU-minutes."]}}